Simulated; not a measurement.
{"formula": "YAlO3", "space_group": "Pnma", "property": "point defect", "of": {"defect": "interstitial H"}, "method": {"name": "HSE06 supercell at one k-point, with the atoms relaxed from where r²SCAN left them after a search in PBEsol, and corrected for its size, with r²SCAN's changes of energy in a larger supercell of 200 atoms", "program": "VASP 6.6.1, with our DFT code for the band gap and the permittivities, and pydefect 0.10.1 for the correction", "known_error": "Hydrogen's levels were 0.09 eV from measured ones on average in eight semiconductors, though in wide gaps it came out deep where a shallow state is also seen; those tests had no larger supercell and no relaxation in the hybrid."}, "notes": ["Charges from +1 to −1 were calculated, in a supercell of 80 atoms whose images lie 10.4 Å apart. There, at one mean-value k-point, away from Γ, VASP relaxed 19 defect structures with PBEsol, and then, with r²SCAN, the best at each charge that the defect held. A relaxation stops, often at its first step in the second functional, once it is predicted to gain under 4 meV more in the first or 8 meV in the second, and that gain is counted. One that runs out of steps may have up to 50 meV left. The size correction (after Kumagai and Oba) uses a static permittivity of 16.2 to 17.6 by axis.", "Only its likeliest places were calculated, so a lower one may have been missed. Only the nearest neighbours are listed, so longer bonds may be left out.", "The remaining notes are on the crystal's structure and ground state.", "The gap in r²SCAN is typically 20 to 30% too narrow, by our tests."], "caution": "Some of these results are doubtful; see the notes after them.", "values": {"host_band_gap_eV": 7.43, "stable_charges": [1, -1], "transition_levels": [{"charges": "+1/-1", "above_valence_band_eV": 4.68, "below_conduction_band_eV": 2.75}]}, "structure": {"cell": {"a": 5.326, "b": 7.378, "c": 5.18}, "sites": [["Y", "4c", 0.0528, 0.25, 0.4879], ["Al", "4a", 0, 0, 0], ["O", "4c", 0.4783, 0.25, 0.584], ["O", "8d", 0.2066, 0.5443, 0.7063]], "relaxed_in": "r²SCAN", "starting_structure": "a calculated one from the Materials Project"}, "ground_state": {"method": "r²SCAN", "program": "our DFT code", "energy_above_hull_meV_per_atom": 0, "magnetic_order": "none"}, "notes_on_the_results": {"notes": ["VASP then relaxed the perfect cell and three of the defect's structures in HSE06, on the same lattice. The perfect cell's atoms moved by up to 0.02 Å, which gained 0.04 eV, and the defect's structures were given the same moves beforehand. The valence-band top is the perfect cell's highest level, moved by r²SCAN's step from its k-point to the true top. The gap of 7.43 eV is HSE06's by our DFT code on r²SCAN's structure, plus the 0.07 eV by which relaxing widened it at the cell's k-point.", "With r²SCAN, VASP also relaxed the states that are stable or nearly so in a larger supercell, of 200 atoms whose images lie 13.8 Å apart, and corrected them likewise. That changed their energies by +0.02 eV at +1, −0.01 eV at 0 and −0.01 eV at −1. HSE06 wasn't run in that cell, and its energies at those charges are given the same changes.", "As the Fermi level rises through the gap, the defect's charge goes from +1 to −1. (+1/−1) lies 4.68 eV above the valence-band top and 2.75 eV below the conduction-band bottom. It takes more than one electron at once (negative U), and there the charge 0 lies 0.89 eV higher.", "Counting from the valence-band top, the study from r²SCAN's energies, in HSE06's gap of 7.36 eV on r²SCAN's structure, has (+1/−1) at 4.64 eV.", "At a charge of +1, it has 1 O at 0.97 Å. At a charge of −1, it has 2 Y at 1.85 to 1.93 Å and 2 O at 1.93 to 2.11 Å.", "The defect's own relaxation in HSE06 gained 0.02 eV at +1, 0.01 eV at 0 and 0.02 eV at −1.", "From H₂ gas at 1000 K and 1 bar, whatever else that would form, H⁺ costs −1.27 eV with the Fermi level at the valence-band top.", "HSE06 often makes so wide a gap too narrow, by a few tenths of an eV or, in the widest, by over 2 eV, so levels may lie further from one edge or both than is given, and one just inside the true gap may be missed."]}, "run_times": {"this_property": ["Our DFT code, r²SCAN single point (20 atoms, 54 k-points): 7 s on 4 vCPUs (Intel Xeon 6975P-C).", "Our DFT code, HSE06 single point with band energies (20 atoms, 24 k-points, bands at 6 k-points): 25 s on 16 vCPUs (Intel Xeon 6975P-C).", "Our DFT code, r²SCAN single point with band energies (20 atoms, 96 k-points, bands at 4 k-points): 18 s on 4 vCPUs (Intel Xeon Platinum 8488C).", "Our DFT code, r²SCAN DFPT Γ-point phonons, permittivity and Born charges with their ground state (20 atoms, 54 k-points, further k-points of its own for the field's response): 4 s on one H100 GPU.", "pydefect, finite-size charge corrections, 23 runs: 2 to 4 s each on 4 vCPUs, summing to 55 s.", "Its runs, timed or not, include those on the perfect crystal, and the semilocal search for the defect's structures."]}}